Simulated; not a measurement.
{"formula": "EuCuSF", "space_group": "P4/nmm", "property": "magnetic ground state among collinear orders", "method": {"name": "r²SCAN", "program": "dft", "known_error": "On compounds whose moments are Eu's in our tests, it told rightly whether a magnet has a net moment or is an antiferromagnet in 40 of 65, gave a net moment to 25 of the 51 antiferromagnets, and gave moments to all 6 that have no magnetic order. Its competing phases and elements may have used one too. Put on one zero, their energies agreed within 0.13 meV per atom in nine of ten, but about one magnetic run in fifty ended in another state."}, "notes": ["The moments are spins alone, and a site's is that within a sphere whose radius is about 0.4 of its atom's shortest bond.", "r²SCAN can make the volume of a compound of divalent Eu 5% too small.", "r²SCAN puts europium's filled 4f states too high, so the real gap may be much wider than r²SCAN's."], "caution": "Some of these results are doubtful; see the notes after them.", "values": {"magnetic_order": "ferromagnetic", "kind_of_order_is_decided_in_this_method": false, "net_moment_μB_per_formula_unit": 7.0, "magnetisation_T": 1.25, "site_moments_μB": {"Eu": 6.72}, "list_of_orders": [{"order": "parallel spins", "energy_meV_per_magnetic_atom": 0}, {"order": "spins opposed in none of the Eu–Eu pairs at 3.90 Å, all at 4.08 Å and none at 6.23 Å", "energy_meV_per_magnetic_atom": 0.3}, {"order": "spins opposed in none of the Eu–Eu pairs at 3.90 Å, none at 4.08 Å and all at 6.23 Å", "energy_meV_per_magnetic_atom": 1.7}, {"order": "spins opposed in none of the Eu–Eu pairs at 3.90 Å, all at 4.08 Å and all at 6.23 Å", "energy_meV_per_magnetic_atom": 1.9}, {"order": "spins opposed in all of the Eu–Eu pairs at 3.90 Å, half at 4.08 Å and half at 6.23 Å", "energy_meV_per_magnetic_atom": 2.6}]}, "structure": {"origin_choice": 2, "cell": {"a": 3.897, "c": 8.602}, "sites": [["Eu", "2c", 0.25, 0.25, 0.3249], ["Cu", "2a", 0.75, 0.25, 0], ["S", "2c", 0.25, 0.25, 0.8359], ["F", "2b", 0.75, 0.25, 0.5]], "relaxed_in": "r²SCAN", "starting_structure": "a calculated one from the Materials Project"}, "ground_state": {"method": "r²SCAN", "program": "dft", "energy_above_hull_meV_per_atom": 61}, "notes_on_the_results": {"notes": ["By their coarse meshes of k-points, the list's energies can be several meV off.", "Going by its formulas, the lowest mixture of competing phases holds more trivalent Eu than the crystal does. r²SCAN binds that ion too weakly, and so puts the crystal too low against that mixture.", "The magnetic order is undecided, since the lowest states are too close to rank with confidence. One of them has opposed spins and no net moment, and the values are for another.", "This is the lowest state found from six collinear starts. The list's distances and energies, per Eu, are from rougher runs with fewer k-points, on the structure relaxed from parallel spins. With the full k-points, and relaxed only where that promised a gain, the best other state lies 0.3 meV per Eu higher. The gap depends on the order: in r²SCAN and on the same k-points, another state, with opposed spins and no net moment, has a gap that is 0.15 eV wider. In the rougher runs, an opposed order at +2.6 meV per Eu has a gap in r²SCAN that is 0.21 eV wider than parallel spins'. The list leaves out further states, from +3.2 up."]}}